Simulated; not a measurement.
{"formula": "Zr3Ni2PdAl3", "space_group": "P-62m", "property": "Bader charges", "method": {"name": "r²SCAN, with Bader's analysis of the density", "program": "our DFT code", "known_error": "In our tests on over 100 crystals, our DFT code's and VASP's mean charges of an element differed by 0.01 e in the median, and by about 0.3 e at most, in perchlorates, where our DFT code's match a calculation with all the electrons."}, "notes": ["A Bader charge is not an oxidation state: in a salt it's usually smaller, and in an alloy it also counts how the atoms share the space.", "Our own script averages the atoms' charges, and gives any maximum of the density on a bond between two like atoms of a non-metal or metalloid to those atoms.", "Electrons between the atoms, as in an electride, count as an atom's unless the density has a maximum there."], "structure": {"cell": {"a": 6.969, "c": 3.534}, "sites": [["Zr", "3f", 0.4134, 0, 0], ["Ni", "2d", "1/3", "2/3", 0.5], ["Pd", "1a", 0, 0, 0], ["Al", "3g", 0.7393, 0, 0.5]], "relaxed_in": "r²SCAN", "starting_structure": "a calculated one from the Open Quantum Materials Database"}, "values": {"mean_charges_e": {"Zr": 1.51, "Ni": -2.06, "Pd": -3.1, "Al": 0.9}, "mean_basin_volumes_Å3": {"Zr": 14.6, "Ni": 21.3, "Pd": 28.0, "Al": 11.4}}, "ground_state": {"method": "r²SCAN", "program": "our DFT code", "energy_above_hull_meV_per_atom": 15, "magnetic_order": "none"}, "run_times": {"this_property": ["Our DFT code, r²SCAN single point with Bader charges (9 atoms, 686 k-points): 32 s on 4 vCPUs (AMD EPYC)."]}}